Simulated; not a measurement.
{"series": "on several surfaces: first HfCl₄ binds at X–H and loses Cl as HCl; then the grafted group loses Cl as HCl to another X–H; and in this step H₂O replaces the grafted group's Cl with OH, releasing HCl", "what_changes": "the surface", "about": "These values are gathered from the members' own records, and the series may have further members that aren't given here. A pair of members is compared in the methods that have both. The methods disagree on it if two put it in opposite orders, each by more than any stated margin, and it's otherwise too close to tell if one is within that margin. Signs are counted likewise. A percentage is null where the mean size is within the margin. Agreement between methods doesn't show that they're right.", "quantities": [{"quantity": "the largest rise on the whole way from the reactants to the products, any desorption included, in eV", "methods_and_checks": ["Plane-wave PAW DFT on slabs in the DFT code, with no zero-point terms. A learned potential proposed the structures, r²SCAN+rVV10 converged them, and any other method is a single point on those. This sort of step missed our check against measurements. Against 4 measured apparent activation energies, of silanes with silica's OH and of water with Al–CH₃, with zero-point terms added, r²SCAN+rVV10 was off by 0.27 eV on average (31% of their mean size), and too low in 2. On the same structures the error was 0.26 eV (30%) in HSE06-D3(BJ), 0.28 eV (33%) in rev-vdW-DF2, 0.48 eV (56%) in RPBE. Of 5 differences over 0.3 eV between those cases, r²SCAN+rVV10 had the right sign in 3, and was off by 0.45 eV (55%) on average. One reference was measured in supercritical CO₂, and one is our slope through two measured rates. No barrier of a metal precursor, or on a nitride, was checked. As a rough test of energies, one molecule's ligand exchanges in r²SCAN+rVV10 released this share of a whole cycle's measured heat, which includes the film's condensation: 72% for Al₂O₃. RPBE has no dispersion term, so can put a state that dispersion binds, as it does a large adsorbed molecule, far too high. The methods' agreement is therefore also counted without it."], "members": [{"member": "amorphous SiO₂ with 4.1 OH per nm²", "note": "No saddle was found. Its first exchange was kept to paired silanols, and so may be at another site than that exchange's own record has. It lies at whichever site of one amorphous patch its own search chose, so a difference from another member can be that of their sites.", "r²SCAN+rVV10": 1.49, "HSE06-D3(BJ)": 1.47, "rev-vdW-DF2": 1.35, "RPBE": 1.17, "ωB97M-V": 1.47}, {"member": "hydroxylated monoclinic HfO₂(-111), with 2.3 terminal OH and 2.3 bridging OH per nm²", "note": "Its own record lists a doubt.", "r²SCAN+rVV10": 2.04, "HSE06-D3(BJ)": 2.02, "rev-vdW-DF2": 1.8, "RPBE": 1.3, "ωB97M-V": 1.97}], "agreement": {"margin": 0.03, "all methods but RPBE": {"on_each_member's_sign": {"agree": 2, "disagree": 0}, "on_each_pair's_order": {"agree": 1, "disagree": 0}}, "all methods": {"on_each_member's_sign": {"agree": 2, "disagree": 0}, "on_each_pair's_order": {"agree": 1, "disagree": 0}}, "HSE06-D3(BJ) against r²SCAN+rVV10": {"on_each_member's_sign": {"agree": 2, "disagree": 0}, "on_each_pair's_order": {"agree": 1, "disagree": 0}, "mean_difference": -0.02, "mean_absolute_difference_as_percent_of_the_mean_size": 1.1, "mean_absolute_difference_in_changes_between_members_as_percent_of_their_mean_size": 0.0}, "rev-vdW-DF2 against r²SCAN+rVV10": {"on_each_member's_sign": {"agree": 2, "disagree": 0}, "on_each_pair's_order": {"agree": 1, "disagree": 0}, "mean_difference": -0.19, "mean_absolute_difference_as_percent_of_the_mean_size": 10.8, "mean_absolute_difference_in_changes_between_members_as_percent_of_their_mean_size": 18.2}, "ωB97M-V against r²SCAN+rVV10": {"on_each_member's_sign": {"agree": 2, "disagree": 0}, "on_each_pair's_order": {"agree": 1, "disagree": 0}, "mean_difference": -0.045, "mean_absolute_difference_as_percent_of_the_mean_size": 2.5, "mean_absolute_difference_in_changes_between_members_as_percent_of_their_mean_size": 9.1}, "RPBE against r²SCAN+rVV10": {"on_each_member's_sign": {"agree": 2, "disagree": 0}, "on_each_pair's_order": {"agree": 1, "disagree": 0}, "mean_difference": -0.53, "mean_absolute_difference_as_percent_of_the_mean_size": 30.0, "mean_absolute_difference_in_changes_between_members_as_percent_of_their_mean_size": 76.4}}}, {"quantity": "the adsorption energy, in eV", "methods_and_checks": ["Plane-wave PAW DFT on slabs in the DFT code, with no zero-point terms. A learned potential proposed the structures, r²SCAN+rVV10 converged them, and any other method is a single point on those. This sort of step missed our check against measurements. Against 4 measured apparent activation energies, of silanes with silica's OH and of water with Al–CH₃, with zero-point terms added, r²SCAN+rVV10 was off by 0.27 eV on average (31% of their mean size), and too low in 2. On the same structures the error was 0.26 eV (30%) in HSE06-D3(BJ), 0.28 eV (33%) in rev-vdW-DF2, 0.48 eV (56%) in RPBE. Of 5 differences over 0.3 eV between those cases, r²SCAN+rVV10 had the right sign in 3, and was off by 0.45 eV (55%) on average. One reference was measured in supercritical CO₂, and one is our slope through two measured rates. No barrier of a metal precursor, or on a nitride, was checked. As a rough test of energies, one molecule's ligand exchanges in r²SCAN+rVV10 released this share of a whole cycle's measured heat, which includes the film's condensation: 72% for Al₂O₃. RPBE has no dispersion term, so can put a state that dispersion binds, as it does a large adsorbed molecule, far too high. The methods' agreement is therefore also counted without it."], "members": [{"member": "amorphous SiO₂ with 4.1 OH per nm²", "note": "In its adsorbed state a bond of the surface's own has already changed. Its first exchange was kept to paired silanols, and so may be at another site than that exchange's own record has. It lies at whichever site of one amorphous patch its own search chose, so a difference from another member can be that of their sites.", "r²SCAN+rVV10": -1.14, "HSE06-D3(BJ)": -1.08, "rev-vdW-DF2": -1.04, "RPBE": -0.92, "ωB97M-V": -1.11}, {"member": "hydroxylated monoclinic HfO₂(-111), with 2.3 terminal OH and 2.3 bridging OH per nm²", "note": "Its own record lists a doubt.", "r²SCAN+rVV10": -1.6, "HSE06-D3(BJ)": -1.51, "rev-vdW-DF2": -1.41, "RPBE": -0.86, "ωB97M-V": -1.55}], "agreement": {"margin": 0.03, "all methods but RPBE": {"on_each_member's_sign": {"agree": 2, "disagree": 0}, "on_each_pair's_order": {"agree": 1, "disagree": 0}}, "all methods": {"on_each_member's_sign": {"agree": 2, "disagree": 0}, "on_each_pair's_order": {"agree": 0, "disagree": 1}}, "HSE06-D3(BJ) against r²SCAN+rVV10": {"on_each_member's_sign": {"agree": 2, "disagree": 0}, "on_each_pair's_order": {"agree": 1, "disagree": 0}, "mean_difference": 0.075, "mean_absolute_difference_as_percent_of_the_mean_size": 5.5, "mean_absolute_difference_in_changes_between_members_as_percent_of_their_mean_size": 6.5}, "rev-vdW-DF2 against r²SCAN+rVV10": {"on_each_member's_sign": {"agree": 2, "disagree": 0}, "on_each_pair's_order": {"agree": 1, "disagree": 0}, "mean_difference": 0.145, "mean_absolute_difference_as_percent_of_the_mean_size": 10.6, "mean_absolute_difference_in_changes_between_members_as_percent_of_their_mean_size": 19.6}, "ωB97M-V against r²SCAN+rVV10": {"on_each_member's_sign": {"agree": 2, "disagree": 0}, "on_each_pair's_order": {"agree": 1, "disagree": 0}, "mean_difference": 0.04, "mean_absolute_difference_as_percent_of_the_mean_size": 2.9, "mean_absolute_difference_in_changes_between_members_as_percent_of_their_mean_size": 4.3}, "RPBE against r²SCAN+rVV10": {"on_each_member's_sign": {"agree": 2, "disagree": 0}, "on_each_pair's_order": {"agree": 0, "disagree": 1}, "mean_difference": 0.48, "mean_absolute_difference_as_percent_of_the_mean_size": 35.0, "mean_absolute_difference_in_changes_between_members_as_percent_of_their_mean_size": 113.0}}}, {"quantity": "the reaction energy, in eV", "methods_and_checks": ["Plane-wave PAW DFT on slabs in the DFT code, with no zero-point terms. A learned potential proposed the structures, r²SCAN+rVV10 converged them, and any other method is a single point on those. This sort of step missed our check against measurements. Against 4 measured apparent activation energies, of silanes with silica's OH and of water with Al–CH₃, with zero-point terms added, r²SCAN+rVV10 was off by 0.27 eV on average (31% of their mean size), and too low in 2. On the same structures the error was 0.26 eV (30%) in HSE06-D3(BJ), 0.28 eV (33%) in rev-vdW-DF2, 0.48 eV (56%) in RPBE. Of 5 differences over 0.3 eV between those cases, r²SCAN+rVV10 had the right sign in 3, and was off by 0.45 eV (55%) on average. One reference was measured in supercritical CO₂, and one is our slope through two measured rates. No barrier of a metal precursor, or on a nitride, was checked. As a rough test of energies, one molecule's ligand exchanges in r²SCAN+rVV10 released this share of a whole cycle's measured heat, which includes the film's condensation: 72% for Al₂O₃. RPBE has no dispersion term, so can put a state that dispersion binds, as it does a large adsorbed molecule, far too high. The methods' agreement is therefore also counted without it."], "members": [{"member": "amorphous SiO₂ with 4.1 OH per nm²", "note": "Its first exchange was kept to paired silanols, and so may be at another site than that exchange's own record has. It lies at whichever site of one amorphous patch its own search chose, so a difference from another member can be that of their sites.", "r²SCAN+rVV10": 0.26, "HSE06-D3(BJ)": 0.32, "rev-vdW-DF2": 0.23, "RPBE": 0.26, "ωB97M-V": 0.25}, {"member": "hydroxylated monoclinic HfO₂(-111), with 2.3 terminal OH and 2.3 bridging OH per nm²", "note": "Its own record lists a doubt.", "r²SCAN+rVV10": 0.35, "HSE06-D3(BJ)": 0.43, "rev-vdW-DF2": 0.27, "RPBE": 0.15, "ωB97M-V": 0.38}], "agreement": {"margin": 0.03, "all methods but RPBE": {"on_each_member's_sign": {"agree": 2, "disagree": 0}, "on_each_pair's_order": {"agree": 1, "disagree": 0}}, "all methods": {"on_each_member's_sign": {"agree": 2, "disagree": 0}, "on_each_pair's_order": {"agree": 0, "disagree": 1}}, "HSE06-D3(BJ) against r²SCAN+rVV10": {"on_each_member's_sign": {"agree": 2, "disagree": 0}, "on_each_pair's_order": {"agree": 1, "disagree": 0}, "mean_difference": 0.07, "mean_absolute_difference_as_percent_of_the_mean_size": 23.0, "mean_absolute_difference_in_changes_between_members_as_percent_of_their_mean_size": 22.2}, "rev-vdW-DF2 against r²SCAN+rVV10": {"on_each_member's_sign": {"agree": 2, "disagree": 0}, "on_each_pair's_order": {"agree": 1, "disagree": 0}, "mean_difference": -0.055, "mean_absolute_difference_as_percent_of_the_mean_size": 18.0, "mean_absolute_difference_in_changes_between_members_as_percent_of_their_mean_size": 55.6}, "ωB97M-V against r²SCAN+rVV10": {"on_each_member's_sign": {"agree": 2, "disagree": 0}, "on_each_pair's_order": {"agree": 1, "disagree": 0}, "mean_difference": 0.01, "mean_absolute_difference_as_percent_of_the_mean_size": 6.6, "mean_absolute_difference_in_changes_between_members_as_percent_of_their_mean_size": 44.4}, "RPBE against r²SCAN+rVV10": {"on_each_member's_sign": {"agree": 2, "disagree": 0}, "on_each_pair's_order": {"agree": 0, "disagree": 1}, "mean_difference": -0.1, "mean_absolute_difference_as_percent_of_the_mean_size": 32.8, "mean_absolute_difference_in_changes_between_members_as_percent_of_their_mean_size": 222.2}}}]}